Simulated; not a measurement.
{"formula": "C2H6MnO6P2", "space_group": "P-1", "property": "magnetic ordering temperature, exchange couplings and magnons", "method": {"name": "r²SCAN+rVV10 fit to collinear orders' energies, with a classical Monte Carlo", "program": "The DFT code and UppASD 6.0.2", "known_error": "On insulators in our tests, it came within a quarter of the measured ordering temperature for 8 of 17, and was mostly too high."}, "notes": ["These values belong to the calculated collinear order, which may well not be the real one, and another order would have others.", "The couplings are from the energies of collinear orders, with the relaxed crystal held. 14 runs were made, in cells of up to 68 atoms. The k-meshes have 16 to 40 points.", "The model leaves out anisotropy, which can hold a collinear order against a small gain.", "The Curie–Weiss temperature is much rougher than an ordering temperature, and can have the wrong sign where couplings compete.", "A coupling's neighbours are the number of such pairs that an atom of its first site has, on average.", "With the same couplings, quantum spins S would have mean-field and Curie–Weiss temperatures (S + 1)/S times as large as these classical ones.", "For Cr, Mn, Fe and Ni, r²SCAN's couplings are about 1.2 to 2.2 times too strong (judging by Alaei et al., arXiv:2504.15764). Classical spins order too low, which partly hides that in the temperature.", "The remaining notes are on the crystal's structure and ground state.", "Without a U, the gap in r²SCAN+rVV10 of a compound with moments on an open d shell can be several times too narrow.", "r²SCAN+rVV10 can choose the wrong magnetic order, or give one to a crystal that really has none."], "caution": "Some of these results are doubtful; see the notes after them.", "values": {"curie_temperature_K": null, "mean_field_temperature_K": null, "curie_weiss_temperature_K": -3.0, "model_keeps_the_order": false, "magnon_bandwidth_meV": null, "mean_spins_with_what_they_induce_μB": {"Mn": 5.0}, "chief_couplings": [{"pair": "Mn–Mn", "distance_Å": 3.5, "neighbours": 1, "J_meV": 0.08}, {"pair": "Mn–Mn", "distance_Å": 4.88, "neighbours": 1, "J_meV": -0.06}, {"pair": "Mn–Mn", "distance_Å": 5.14, "neighbours": 1, "J_meV": -0.39}, {"pair": "Mn–Mn", "distance_Å": 5.46, "neighbours": 2, "J_meV": -0.2}]}, "structure": {"cell": {"a": 5.456, "b": 7.652, "c": 8.038, "alpha": 83.28, "beta": 75.62, "gamma": 80.56}, "sites": [["Mn", "2i", 0.2024, 0.2969, 0.4927], ["H", "2i", 0.0278, 0.8511, 0.7262], ["H", "2i", 0.1822, 0.3319, 0.9415], ["H", "2i", 0.2572, 0.4998, 0.0473], ["H", "2i", 0.2164, 0.9824, 0.0215], ["H", "2i", 0.2905, 0.6396, 0.3231], ["H", "2i", 0.4647, 0.8053, -0.0035], ["C", "2i", 0.1426, 0.4737, 0.9612], ["C", "2i", 0.4061, 0.9367, 0.0457], ["P", "2i", 0.2437, 0.588, 0.7525], ["P", "2i", 0.3664, 0.9111, 0.2758], ["O", "2i", 0.0916, 0.537, 0.6347], ["O", "2i", 0.1756, 0.7924, 0.7757], ["O", "2i", 0.1836, 0.7603, 0.333], ["O", "2i", 0.2145, 0.0809, 0.3486], ["O", "2i", 0.3854, 0.1563, 0.6745], ["O", "2i", 0.4667, 0.4503, 0.3085]], "relaxed_in": "r²SCAN+rVV10", "starting_structure": "a measured one from the Crystallography Open Database"}, "ground_state": {"method": "r²SCAN+rVV10", "program": "dft", "energy_above_hull_meV_per_atom": 34, "magnetic_order": "ferromagnetic", "kind_of_order_is_decided_in_this_method": false}, "notes_on_the_results": {"notes": ["They are fitted to E = −Σ J e·e over pairs of unit vectors, so a positive J favours parallel spins. There are 6 couplings, out to 8.0 Å, which take in those of longer bonds. Of the couplings, 2 are too small to tell from none, and taken as none. The fit misses the energies by 0.02 meV per spin, where those energies span 0.87 meV per spin. So large a misfit could hide weak couplings that matter, so the results are rough. One of the orders lies 0.85 meV per spin below the calculated order.", "All of one atom's couplings add up to: Mn −0.76 meV.", "Cooled in UppASD, the model ends in a spiral or canted state, 0.84 meV per spin below this order. In that state the Mn–Mn pairs at 5.14 Å that are parallel in this order have a mean cosine of −1.00, and the Mn–Mn pairs at 5.46 Å that are parallel in this order have a mean cosine of −1.00.", "In a classical Monte Carlo (UppASD) the cooled state orders at 1.4 K, against 3.5 K in mean field. Since that state isn't the collinear order that was calculated, neither of its temperatures is given as a value. In one direction its order has next to no stiffness, since its layers or chains are hardly coupled or since couplings cancel, and a lone layer or chain of such spins never quite orders. So the Monte Carlo's figure is only an estimate: the temperature at which the order spreads across the finite sample that was simulated, or across one of its layers. Whether and where the real crystal orders would depend on its anisotropy and on quantum fluctuations, which are left out.", "The remaining notes are on the crystal's structure and ground state.", "The magnetic order is undecided, since the lowest states are too close to rank with confidence.", "The gap depends on the order: in r²SCAN+rVV10 and on the same k-points, another state, with opposed spins and no net moment, has a gap that is 0.14 eV wider."]}, "run_times": {"this_property": ["r²SCAN+rVV10 single point, 14 runs (spin-polarised): from 12 s (34 atoms, 40 k-points) to 28 s (68 atoms, 18 k-points) on 16 vCPUs (AMD EPYC), summing to 4.4 min.", "UppASD, classical Heisenberg Monte Carlo temperature scan with the model's ground state (2 spins and 5 couplings per cell, supercells of some thousands of spins): 68 s on 16 vCPUs (AMD EPYC).", "Together these used 89 vCPU-minutes."]}}